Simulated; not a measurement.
{"formula": "KTl2SbCl6", "space_group": "R3", "property": "orbital make-up of the electronic states", "method": {"name": "r²SCAN+rVV10, with Löwdin's projections of the states", "program": "our DFT code", "known_error": "In our tests on 61 crystals, our DFT code and VASP agreed within 0.05 eV on a centre and 1 point on a share nine times in ten, but another choice of orbitals often changes a share by 10 to 60% of itself, and typically moves a centre by 0.1 eV, or by 0.3 for an early metal's d and 0.7 for a metal's p."}, "notes": ["Our DFT code projects the states on free atoms' orbitals, made orthogonal by Löwdin's method, and our own script averages over energy, so counts and shares are approximate.", "A shell's centre is the mean energy of the middle 80% of its filled states, over all its element's atoms, and its marks are the means around their 10% and 90% points. Its count includes its share of the bonds, so a formally empty shell has one too.", "Energies are from the valence-band top, and states are counted down to −17 eV. A shell may have gaps between its marks, so its centre is a mean and needn't be a level. Weight in a distant band can pull a mark far out, and the centre too.", "The shares of the highest filled and the lowest empty state are means over any states that are degenerate with them. Those within 0.3 eV can differ, since a flatter band nearby can outweigh that state.", "The rest of the states lies in shells that aren't named, such as most elements' outer s, or in no orbital, as between the atoms. Most metals' empty p shells aren't projected on, so their neighbours' counts and shares take in part of that weight.", "These states are calculated without spin–orbit coupling, which would split Sb 5p and Tl 6p.", "The remaining notes are on the crystal's structure and ground state.", "Without spin–orbit coupling, the gap in r²SCAN+rVV10 of a halide of Tl or Pb is typically about 10% too narrow.", "With spin–orbit coupling a gap in r²SCAN+rVV10 is usually too narrow, so it needn't be nearer the real one than the gap without."], "caution": "The crystal's structure or ground state is in some doubt; see the notes after the results.", "structure": {"cell": {"a": 7.883, "c": 17.391}, "sites": [["K", "3a", 0, 0, 0], ["Tl", "3a", 0, 0, 0.2358], ["Tl", "3a", 0, 0, 0.7524], ["Sb", "3a", 0, 0, 0.5142], ["Cl", "9b", 0.033, 0.761, 0.6066], ["Cl", "9b", 0.0643, 0.3308, 0.1079]], "relaxed_in": "r²SCAN+rVV10", "starting_structure": "a calculated one from the Alexandria database"}, "values": {"filled_shells": {"K 3p": {"electrons_per_atom": 6.0, "centre_eV": -12.1, "lower_mark_eV": -12.2, "upper_mark_eV": -12.1}, "Tl 6s": {"electrons_per_atom": 2.0, "centre_eV": -3.35, "lower_mark_eV": -4.6, "upper_mark_eV": -0.8}, "Tl 6p": {"electrons_per_atom": 0.7, "centre_eV": null, "lower_mark_eV": null, "upper_mark_eV": -1.6}, "Sb 5s": {"electrons_per_atom": 1.9, "centre_eV": -6.92, "lower_mark_eV": -11.7, "upper_mark_eV": -0.1}, "Sb 5p": {"electrons_per_atom": 1.9, "centre_eV": null, "lower_mark_eV": null, "upper_mark_eV": -3.4}, "Cl 3p": {"electrons_per_atom": 5.5, "centre_eV": -2.12, "lower_mark_eV": -4.0, "upper_mark_eV": -0.9}}, "shares_within_0.3_eV_of_the_valence_band_top_percent": {"Cl 3p": 74, "Sb 5s": 21, "Tl 6s": 2, "Tl 6p": 1, "Sb 5p": 1, "the rest": 2}, "shares_within_0.3_eV_of_the_conduction_band_bottom_percent": {"Sb 5p": 42, "Tl 6p": 29, "Cl 3p": 16, "Sb 5s": 1, "the rest": 12}, "shares_of_the_highest_filled_state_percent": {"Cl 3p": 73, "Sb 5s": 21, "Tl 6s": 4, "Sb 5p": 1, "the rest": 1}, "shares_of_the_lowest_empty_state_percent": {"Sb 5p": 38, "Tl 6p": 33, "Cl 3p": 13, "Tl 6s": 1, "Sb 5s": 1, "the rest": 14}}, "ground_state": {"method": "r²SCAN+rVV10", "program": "our DFT code", "energy_above_hull_meV_per_atom": 47, "magnetic_order": "none"}, "notes_on_the_results": {"notes": ["Part of Tl 6p lies far down, among the s bands, which pull its lower mark down to −14.7 eV, and can pull its centre too, which comes out at −4.66 eV, so neither is given as a value.", "Part of Sb 5p lies far down, among the s bands, which pull its lower mark down to −14.5 eV, and can pull its centre too, which comes out at −5.06 eV, so neither is given as a value.", "The highest energy at which K 3p holds most of the states is −12.06 eV, and the next band begins 2.10 eV above that.", "The remaining notes are on the crystal's structure and ground state.", "The crystal's relaxation moved far from the starting structure."]}, "run_times": {"this_property": ["Our DFT code, r²SCAN+rVV10 single point with density of states (10 atoms, 4×4×4 k-mesh, 9×9×9 k-mesh for the density of states): 48 s on 16 vCPUs (Intel Xeon)."]}}